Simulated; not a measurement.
{"formula": "SrInAs", "space_group": "Pnma", "property": "relaxed structure and formation energy", "method": {"name": "r²SCAN+rVV10", "program": "dft", "known_error": "On compounds with a large volume per atom in our tests, it missed measured formation enthalpies by 0.06 eV per atom and volumes by 1.7% on average. Its competing phases and elements may have used any of our builds. Put on one zero, their energies agreed within 0.13 meV per atom in nine of ten, but about one magnetic run in fifty ended in another state."}, "notes": ["A learned potential took the relaxation's first steps, and DFT finished it. No distortion of lower symmetry was looked for, except any that an order of spins or orbitals brings, so the crystal may be unstable against one.", "The hull is built from a list of measured and predicted phases of these elements, in the same method. Most of those were relaxed by a learned potential and then loosely by DFT, which in a few left the potential's cell as it was.", "The states at the Fermi level are averaged over about 0.1 eV.", "The formation energy is relative to fcc Sr (ferromagnetic in r²SCAN+rVV10, unlike the real metal; the moments lower that metal by about 8 meV per Sr atom), fcc In and grey As.", "Our list of phases has no other structure of this formula, so none was compared."], "values": {"formation_energy_eV_per_atom": -0.948, "energy_above_hull_meV_per_atom": 13, "cohesive_energy_eV_per_atom": 3.5, "band_gap_eV": 0.0, "states_at_fermi_level_per_eV_per_atom": 0.14, "unenhanced_sommerfeld_coefficient_mJ_per_K2_per_mol_of_atoms": 0.32, "density_g_per_cm3": 5.31, "volume_Å3_per_atom": 28.94, "magnetic_order": "none", "dimensions_of_bonding": 3, "is_polar": false, "nearest_neighbours_Å": {"In–As": 2.67, "Sr–As": 3.15}, "neighbours": {"Sr": "5 As (1 at 3.15, 2 at 3.24 and 2 at 3.32 Å) [distorted SrAs₅ square pyramid]", "In": "2 As at 2.67 and 2.75 Å and 2 In at 2.82 Å", "As": "2 In at 2.67 and 2.75 Å (136° apart) and 5 Sr (1 at 3.15, 2 at 3.24 and 2 at 3.32 Å)"}, "shortest_distances_of_other_pairs_Å": {"Sr–In": 3.53}, "lowest_mixture_of_other_formulas": [{"formula": "Sr3InAs3", "space_group": "Pnma", "share_of_atoms": 0.583, "formation_energy_eV_per_atom": -1.219, "structure_is_by_analogy": true}, {"formula": "SrIn4", "space_group": "I4/mmm", "share_of_atoms": 0.208, "formation_energy_eV_per_atom": -0.404, "structure_is_from": "the Materials Project"}, {"formula": "SrIn2As2", "space_group": "P6_3/mmc", "share_of_atoms": 0.208, "formation_energy_eV_per_atom": -0.797, "structure_is_from": "the Materials Project"}], "energy_above_that_mixture_meV_per_atom": 13}, "structure": {"cell": {"a": 7.636, "b": 4.829, "c": 9.417}, "sites": [["Sr", "4c", 0.134, 0.25, 0.1635], ["In", "4c", 0.4894, 0.25, 0.9233], ["As", "4c", 0.1481, 0.25, 0.8291]], "relaxed_in": "r²SCAN+rVV10", "before_relaxation": {"source": "a calculated one from the Alexandria database", "space_group": "Pnma", "cell": {"a": 7.76, "b": 4.808, "c": 9.699}, "sites": [["Sr", "4c", 0.136, 0.25, 0.1602], ["In", "4c", 0.4874, 0.25, 0.9206], ["As", "4c", 0.1479, 0.25, 0.8281]]}}, "notes_on_the_results": {"notes": ["Through its 5 As, Sr shares edges with 6 Sr, and corners with 8 Sr (Sr–As–Sr 119 to 152°). That count leaves out In.", "The relaxed crystal is itself among the listed phases, one from Alexandria.", "No moments survive from a start with parallel spins.", "It has no gap, as the valence and conduction bands overlap, by at least 0.28 eV."]}, "run_times": {"relaxation_and_ground_state": ["The learned potential PET-MAD, first guess at the structure, which DFT may not use (12 atoms): 13 s on 4 vCPUs (AMD EPYC).", "r²SCAN+rVV10 single point, 2 runs (12 atoms): 13 s (96 k-points, light settings) and 21 s (45 k-points, spin-polarised) on 4 vCPUs (AMD EPYC).", "r²SCAN+rVV10 single point, 2 runs (12 atoms): 10 s (96 k-points, spin-polarised, light settings) and 14 s (240 k-points) on 16 vCPUs (AMD EPYC).", "r²SCAN+rVV10 relaxation (12 atoms, 108 k-points, 5 steps): 15 s on 16 vCPUs (AMD EPYC).", "r²SCAN+rVV10 single point with band energies, 4 runs (12 atoms, 144 k-points): from 9 s (bands at 21 k-points) to 27 s (bands at 398 k-points) on 16 vCPUs (AMD EPYC), summing to 66 s.", "Together these used 31 vCPU-minutes."]}}